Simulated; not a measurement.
{"formula": "Pd7Pt4Ag", "space_group": "P-3m1", "property": "magnetic ground state among collinear orders", "method": {"name": "r²SCAN", "program": "dft", "known_error": "On metals with no moment on V to Ni or in an f shell in our tests, it told rightly whether a magnet has a net moment or is an antiferromagnet in 4 of 7, gave moments to 7 of 18 that have no magnetic order, and made weak magnets' moments several times too large. Its competing phases and elements may have used any of our builds. Put on one zero, their energies agreed within 0.13 meV per atom in nine of ten, but about one magnetic run in fifty ended in another state."}, "notes": ["The moments are spins alone, and a site's is that within a sphere whose radius is about 0.4 of its atom's shortest bond.", "A label such as Pd1 counts that element's sites, in the structure's order.", "The values with spin–orbit coupling rest on a further run, with no atom moved and the spins started along c. All the others leave it out."], "caution": "Some of these results are doubtful; see the notes after them.", "values": {"magnetic_order": "ferromagnetic", "kind_of_order_is_decided_in_this_method": false, "net_moment_μB_per_formula_unit": 3.28, "magnetisation_T": 0.21, "site_moments_μB": {"Pd1": 0.37, "Pd2": 0.38, "Pd3": 0.37, "Pd4": 0.21, "Pt1": 0.26, "Pt2": 0.31}, "spin_polarisation_at_fermi_level_percent": -31, "with_spin_orbit": {"sizes_of_spin_moments_μB": {"Pd": {"from": 0.05, "to": 0.18}, "Pt": 0.11}, "net_spin_moment_μB_per_formula_unit": 1.29}, "without_it_on_the_same_k_points": {"sizes_of_spin_moments_μB": {"Pd": {"from": 0.12, "to": 0.34}, "Pt": {"from": 0.2, "to": 0.3}}, "net_spin_moment_μB_per_formula_unit": 2.77}, "list_of_orders": [{"order": "parallel spins", "energy_meV_per_magnetic_atom": 0}, {"order": "spins opposed in all of the Pd4–Pd4 pairs at 4.95 Å", "energy_meV_per_magnetic_atom": 0.1}, {"order": "no moments", "energy_meV_per_magnetic_atom": 2.0}]}, "structure": {"cell": {"a": 2.769, "c": 27.475}, "sites": [["Pd", "1a", 0, 0, 0], ["Pd", "2c", 0, 0, 0.2479], ["Pd", "2d", "1/3", "2/3", 0.1661], ["Pd", "2d", "1/3", "2/3", 0.4148], ["Pt", "2d", "1/3", "2/3", 0.6689], ["Pt", "2d", "1/3", "2/3", 0.9171], ["Ag", "1b", 0, 0, 0.5]], "relaxed_in": "r²SCAN", "starting_structure": "a calculated one from the Alexandria database"}, "ground_state": {"method": "r²SCAN", "program": "dft", "energy_above_hull_meV_per_atom": 16}, "notes_on_the_results": {"notes": ["By their coarse meshes of k-points, the list's energies can be several meV off.", "The polarisation is averaged over about 0.1 eV, and is negative since it favours the minority spin.", "The magnetic order is undecided, since the lowest states are too close to rank with confidence. One of them has opposed spins and no net moment, and the values are for another. DFT often gives a metal weak moments that the real one lacks, so this one's may not be real.", "No state is clearly lower than this one, of those found from 50 collinear starts. The list's distances and energies, per Pd or Pt atom, are from rougher runs with fewer k-points, on the structure relaxed from parallel spins. With the full k-points, and relaxed only where that promised a gain, the best other state lies 0.1 meV per Pd or Pt atom lower. That is so slight that parallel spins are shown by convention."]}}